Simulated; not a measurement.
{"formula": "AuAlTe", "space_group": "C2/m", "property": "lattice thermal conductivity", "of": {"temperature_K": 300}, "method": {"name": "the phonons' Boltzmann equation with three-phonon, four-phonon and isotope scattering but none by electrons, and wave-like tunnelling between branches, on forces from r²SCAN+rVV10", "program": "The DFT code, phono3py 4.13 and FourPhonon 1.3, with our own scripts for the force constants", "known_error": "In our test of r²SCAN+rVV10 near 300 K on 14 crystals of layers or chains, and none of molecules, it was typically a factor of 1.4 from the measured value, and mostly too high. None of those was a metal or a magnet, or held hydrogen."}, "notes": ["The crystal is taken as perfectly ordered, and any mixing of its elements on one kind of site, as in a solid solution, would usually lower the conductivity, and greatly if their masses differ widely.", "The conductivity is a mean over directions, for the perfect lattice as it is at 0 K, whether or not that survives to this temperature.", "The force constants were fitted to the forces in 244 randomly displaced supercells, without the long-range forces of Born charges, which need a gap.", "Across weak bonds the value is the least sure: in three layered crystals, other random supercells moved it by 11 to 24%, and the ratio of the best direction to the worst by up to 37%.", "The strongest bonds set the cubic forces' share, which says little of a loosely held atom.", "The carriers' medians are weighted by the heat that each mode carries, and that of the free path needn't be the product of the other two. These medians follow whichever modes still carry the heat, so more scattering can raise them.", "The carriers' speed along a direction is only its part that way, and the figures that name no direction are of the mean.", "Branches are counted from the lowest at each wavevector.", "The phonons' mesh has 2,310 wavevectors, and a listed mode's share of the heat is that of all its equivalent wavevectors together. The modes nearest Γ also stand for the longer waves that the mesh misses, so their shares, and those of the lowest frequencies, depend on the mesh.", "Tunnelling between branches is in the conductivity, and is left out of the shares of the heat and of the medians.", "The grains' walls are taken to scatter every phonon. The values by axis within one grain include tunnelling.", "The heat capacity and the diffusivity too are the vibrations' alone.", "The supercells' electrons are smeared by 0.2 eV, which weakens any anomaly that comes from the Fermi surface.", "Wavevectors q are in the reciprocal axes of the conventional cell.", "The values leave out spin–orbit coupling."], "structure": {"cell": {"a": 11.19, "b": 4.342, "c": 6.72, "beta": 116.63}, "sites": [["Au", "4i", 0.071, 0, 0.3308], ["Al", "4i", 0.3225, 0, 0.4783], ["Te", "4i", 0.3934, 0, 0.15]], "relaxed_in": "r²SCAN+rVV10", "starting_structure": "a calculated one from the Alexandria database"}, "values": {"conductivity_W_per_m_K": 4.5, "conductivity_by_axis_W_per_m_K": {"a": 5.5, "b": 6.3, "c": 2.7}, "principal_conductivities_W_per_m_K": [1.8, 5.5, 6.3], "isotopically_pure_conductivity_W_per_m_K": 4.6, "conductivity_in_100_nm_grains_W_per_m_K": 3.0, "conductivity_by_axis_within_one_100_nm_grain_W_per_m_K": {"a": 3.3, "b": 4.5, "c": 1.6}, "frequency_below_which_heat_is_carried_in_100_nm_grains_cm-1": {"50%": 38, "90%": 88}, "percent_of_heat_by_the_lowest_three_branches_in_100_nm_grains": 77, "lattice_thermal_diffusivity_mm2_per_s": 2.8, "isochoric_heat_capacity_MJ_per_m3_K": 1.6, "heat_carriers": {"median_free_path_nm": 40, "median_speed_km_per_s": 1.7, "median_lifetime_ps": 22, "percent_of_heat_capacity_that_carries_half_the_heat": 2.2}, "heat_carriers_along_the_best_direction": {"median_speed_km_per_s": 1.3, "median_lifetime_ps": 18, "percent_of_heat_capacity_that_carries_half_the_heat": 2.2}, "heat_carriers_along_the_worst_direction": {"median_speed_km_per_s": 0.84, "median_lifetime_ps": 27, "percent_of_heat_capacity_that_carries_half_the_heat": 0.84}, "frequency_below_which_heat_is_carried_cm-1": {"50%": 31, "90%": 72}, "percent_of_heat_by_frequency_cm-1": {"0 to 10": 7, "10 to 20": 18, "20 to 30": 22, "30 to 40": 18, "40 to 50": 14, "50 to 60": 6, "60 to 70": 4, "70 to 80": 2, "80 to 90": 2, "90 to 100": 2, "over 100": 4}, "percent_of_heat_by_branch": {"1": 35, "2": 29, "3": 20, "4": 3, "5": 4, "6": 2, "7 to 18": 7}, "modes_that_carry_the_most_heat": [{"branch": 1, "at": "q = (1/7, 0, −1/11)", "equivalent_wavevectors": 2, "frequency_cm-1": 7, "speed_km_per_s": 2.4, "lifetime_ps": 260, "percent_of_heat": 1.5}, {"branch": 3, "at": "q = (1/7, 1/15, −1/11)", "equivalent_wavevectors": 4, "frequency_cm-1": 24, "speed_km_per_s": 3.5, "lifetime_ps": 63, "percent_of_heat": 1.4}, {"branch": 3, "at": "q = (1/7, 0, −1/11)", "equivalent_wavevectors": 2, "frequency_cm-1": 17, "speed_km_per_s": 3.2, "lifetime_ps": 130, "percent_of_heat": 1.3}, {"branch": 1, "at": "q = (1/7, 0, 0)", "equivalent_wavevectors": 2, "frequency_cm-1": 7, "speed_km_per_s": 2.4, "lifetime_ps": 240, "percent_of_heat": 1.3}, {"branch": 3, "at": "q = (0, 1/15, 0)", "equivalent_wavevectors": 2, "frequency_cm-1": 19, "speed_km_per_s": 3.5, "lifetime_ps": 89, "percent_of_heat": 1.3}, {"branch": 2, "at": "q = (1/7, 0, −1/11)", "equivalent_wavevectors": 2, "frequency_cm-1": 7, "speed_km_per_s": 2.2, "lifetime_ps": 240, "percent_of_heat": 1.1}, {"branch": 2, "at": "q = (0, 1/15, 1/11)", "equivalent_wavevectors": 4, "frequency_cm-1": 14, "speed_km_per_s": 2.5, "lifetime_ps": 98, "percent_of_heat": 1.1}, {"branch": 2, "at": "q = (1/7, 1/15, 0)", "equivalent_wavevectors": 4, "frequency_cm-1": 12, "speed_km_per_s": 1.7, "lifetime_ps": 180, "percent_of_heat": 1.0}], "heat_capacity_weighted_anharmonic_linewidth_percent_of_frequency": 1.3, "cubic_forces_at_classical_thermal_displacements_percent_of_harmonic": 20, "four_phonon_percent_of_heat_carrying_phonons_scattering": 10, "tunnelling_percent_of_conductivity": 1}, "ground_state": {"method": "r²SCAN+rVV10", "program": "dft", "energy_above_hull_meV_per_atom": 59, "magnetic_order": "none"}, "notes_on_the_results": {"notes": ["The direction of the lowest principal value lies 4° from the normal to a and b.", "In r²SCAN+rVV10 the crystal has no gap, or one of under 0.1 eV. Heat that electrons carry, which is most of a good metal's, is left out, and so is their scattering of phonons. In our test, InAs, InSb and black phosphorus, whose calculated gaps are under 0.1 eV, came within 13% of their measured conductivities. Cu, TiC and θ-TaN came within 15% of the lattice's part in published calculations that have that scattering, but W was 4 times as high. Al was about 2 to 3.5 times as high as published even without it. TiN, HfN, TaC and NbC, which were checked for their high values, were 4 to 9 times as high as published lattice parts.", "The conductivity would be 15% higher without four-phonon scattering, and 5% lower in the relaxation-time approximation.", "Our own correction for the longest sound waves, which phono3py's mesh samples poorly, gives 8% of the conductivity.", "By the fitted force constants, the lowest optical mode at Γ is 51 cm⁻¹, moving the atoms mostly along c, with 97% of its kinetic energy on Au; and the lowest mode of the waves that double the cell, at q = (0, 0, 1/2), is 27 cm⁻¹, moving the atoms mostly along b, with 62% of its kinetic energy on Au and 30% on Te. Under 40 cm⁻¹ the fit can be off by tens of cm⁻¹, and can hide a weak instability. A mode can be low because its atoms are heavy, so these shares needn't show which atom is held most loosely.", "A separate calculation of its harmonic spectrum, by frozen waves, found no imaginary mode at its own wavevectors."]}, "run_times": {"this_property": ["Drawing of randomly displaced supercells: 2 s on 4 vCPUs (AMD EPYC).", "r²SCAN+rVV10 single point, 248 runs: from 5 s (18 atoms, 36 k-points) to 38 s (30 atoms, 4×4×4 k-mesh) on 16 vCPUs, summing to 56 min.", "phono3py and FourPhonon, phonon Boltzmann transport with three-phonon scattering and randomly sampled four-phonon processes, after a fit of force constants to given forces (6 atoms, 2,310 three-phonon q-points): 9.3 min on 16 vCPUs (AMD EPYC).", "Together these used 17 vCPU-hours."]}}